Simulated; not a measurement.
{"formula": "Ba3SnP4", "space_group": "Pnma", "property": "orbital make-up of the electronic states", "method": {"name": "r²SCAN+rVV10, with Löwdin's projections of the states", "program": "our DFT code", "known_error": "In our tests on 61 crystals, our DFT code and VASP agreed within 0.05 eV on a centre and 1 point on a share nine times in ten, but another choice of orbitals often changes a share by 10 to 60% of itself, and typically moves a centre by 0.1 eV, or by 0.3 for an early metal's d and 0.7 for a metal's p."}, "notes": ["Our DFT code projects the states on free atoms' orbitals, made orthogonal by Löwdin's method, and our own script averages over energy, so counts and shares are approximate.", "A shell's centre is the mean energy of the middle 80% of its filled states, over all its element's atoms, and its marks are the means around their 10% and 90% points. Its count includes its share of the bonds, so a formally empty shell has one too.", "Energies are from the valence-band top, and states are counted down to −17 eV. A shell may have gaps between its marks, so its centre is a mean and needn't be a level. Weight in a distant band can pull a mark far out, and the centre too.", "The shares of the highest filled and the lowest empty state are means over any states that are degenerate with them. Those within 0.3 eV can differ, since a flatter band nearby can outweigh that state.", "The rest of the states lies in shells that aren't named, such as most elements' outer s, or in no orbital, as between the atoms. Most metals' empty p shells aren't projected on, so their neighbours' counts and shares take in part of that weight.", "The empty d shell of Ba is projected on for the shares, and not for the counts.", "The d shell of Ba is wide enough to take in part of the neighbours' states, so its weight in the filled states can be too high.", "These states are calculated without spin–orbit coupling, which would split Ba 5p and Sn 5p."], "caution": "The crystal's structure or ground state is in some doubt; see the notes after the results.", "values": {"filled_shells": {"Ba 5p": {"electrons_per_atom": 6.0, "centre_eV": -13.09, "lower_mark_eV": -13.6, "upper_mark_eV": -12.2}, "Sn 5s": {"electrons_per_atom": 1.3, "centre_eV": -7.99, "lower_mark_eV": -11.3, "upper_mark_eV": -4.1}, "Sn 5p": {"electrons_per_atom": 2.4, "centre_eV": null, "lower_mark_eV": null, "upper_mark_eV": -1.6}, "P 3p": {"electrons_per_atom": 4.3, "centre_eV": -1.89, "lower_mark_eV": -5.6, "upper_mark_eV": -0.5}}, "shares_within_0.3_eV_of_the_valence_band_top_percent": {"P 3p": 78, "Ba 5d": 14, "Sn 5p": 2, "Sn 5s": 1, "the rest": 5}, "shares_within_0.3_eV_of_the_conduction_band_bottom_percent": {"P 3p": 37, "Ba 5d": 22, "Sn 5s": 17, "Sn 5p": 12, "the rest": 12}, "shares_of_the_highest_filled_state_percent": {"P 3p": 80, "Ba 5d": 14, "Sn 5p": 2, "the rest": 4}, "shares_of_the_lowest_empty_state_percent": {"P 3p": 35, "Ba 5d": 25, "Sn 5s": 18, "Sn 5p": 11, "the rest": 11}}, "structure": {"cell": {"a": 8.602, "b": 10.89, "c": 10.03}, "sites": [["Ba", "4c", 0.1631, 0.25, 0.093], ["Ba", "8d", 0.0496, 0.5495, 0.313], ["Sn", "4c", 0.2719, 0.25, 0.546], ["P", "4c", 0.0325, 0.25, 0.4077], ["P", "4c", 0.1928, 0.25, 0.7821], ["P", "8d", 0.1163, 0.5349, 0.9696]], "relaxed_in": "r²SCAN+rVV10", "starting_structure": "a calculated one from the Alexandria database"}, "ground_state": {"method": "r²SCAN+rVV10", "program": "our DFT code", "energy_above_hull_meV_per_atom": 37, "magnetic_order": "none"}, "notes_on_the_results": {"notes": ["Part of Sn 5p lies far down, among the s bands, which pull its lower mark down to −10.3 eV, and can pull its centre too, which comes out at −4.48 eV, so neither is given as a value.", "The highest energy at which Ba 5p holds most of the states is −12.75 eV, and the next band begins 0.80 eV above that.", "The remaining notes are on the crystal's structure and ground state.", "At its size, the gap in r²SCAN+rVV10 is typically 20 to 40% too narrow, by our tests, and can be under half the real one."]}, "run_times": {"this_property": ["Our DFT code, r²SCAN+rVV10 single point with density of states, 2 runs (32 atoms, 36 k-points, 210-point k-mesh for the density of states): 96 to 97 s each on 16 vCPUs (AMD EPYC).", "Of these, the runs added for the analysis of the shells (methods run: r²SCAN+rVV10) used 26 vCPU-minutes.", "Of these, the runs added for the analysis of the band edges (methods run: r²SCAN+rVV10) used 26 vCPU-minutes.", "A calculation may also rest on runs that weren't added for it."]}}